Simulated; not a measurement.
{"property": "capture of carriers at a defect's level", "host": "α-Al₂O₃", "formula": "Al2O3", "space_group": "R-3c", "defect": "Te on a site of O", "symbol": "Te_O", "level": "(+1/0)", "series": ["Capture at the levels of Te_O in α-Al₂O₃", "Capture at the (+1/0) level of Te_O in α-Al₂O₃, alone and with a neighbouring defect", "Capture at the (+1/0) level of defects on a site of O in α-Al₂O₃", "Capture at the (+1/0) level of Te on an anion's site, in several hosts"], "method": "Every value is calculated by DFT, and not measured, in our plane-wave PAW DFT code. Each is under its method's name: the screened hybrid HSE06; DD-r²SCAN, which is r²SCAN with a share of 1/ε∞ = 0.322 of unscreened exact exchange; the middle-range hybrid HISS; or plain r²SCAN, whose gap is too narrow. The cell has 190 sites, on r²SCAN's lattice, with one mean-value k-point and smooth cutoffs centred on 510 eV (HSE06 and HISS) and 540 eV (DD-r²SCAN and r²SCAN). Each charge's start came from a search of many sites, shapes and spins in r²SCAN and HSE06. HSE06 relaxed those starts. To find two states that a downhill path joins, one charge's structure is then given the other charge and relaxed. Each method relaxed both states at those spins, and followed each along the line through the minima, with closed shells kept unpolarised. Lower electronic states were searched for at both minima's structures, and not at the other points. The points take a looser SCF tolerance than the default, which moved a test's energy by under 0.2 meV. Where the carrier leaves its orbital on the defect, the difference of the two curves is extended as a straight line. Levels have Kumagai and Oba's correction (Phys. Rev. B 89, 195205), and count from that method's own band edges. The ions beyond the cell are added, as a second vibration that a point charge displaces, to the relaxation energies, Huang–Rhys factors, light, barriers and cross-sections. Cross-sections follow Alkauskas, Yan and Van de Walle (Phys. Rev. B 90, 075202), on each method's anharmonic curves. All take HSE06's electron–phonon coupling with the bands within 26 meV of the edge, uncorrected for the cell's charge, and a point charge's Sommerfeld factor at HSE06's harmonic mean mass. That analysis is by our own code. There is no spin–orbit coupling, dispersion term, vibrational entropy or narrowing of the gap by vibrations.", "lab_check": {"result": "This kind missed most of the marks that were set before it was compared with measurements. Only its levels passed. The figures are HSE06's, mostly for Si, Ge and GaN, and no gate oxide or silicon nitride was checked.", "levels": "Passed in HSE06 and DD-r²SCAN, and missed in the other two. 55 of 57 were found, and missed by 0.13 eV on average (10% of the gap), and by up to 0.67. DD-r²SCAN's missed by 0.13, HISS's by 0.18 and r²SCAN's by 0.28. Differences within a host missed by 0.14 eV, which is 90% of their mean size, though those over 0.2 eV had the right sign in 93% of pairs. The only three in oxides (Ga₂O₃ and ZnO) were all about 0.4 eV too shallow (34 to 71% of their depth). HSE06's gaps of GaN and AlN are 8% too narrow, and the other hybrids' 5 to 16% too wide. Oxides' gaps may be further off.", "relaxation_energies": "Missed. 20 were too large by 0.17 eV on average (53% of the measured mean), as an offset and not a factor, and the other hybrids' were larger still. In GaN about 0.07 eV of that comes from how the measured ones are defined. Changes within a host were good to 28%, and those over 0.1 eV had the right sign in 96% of pairs. Ten phonon energies were 37% too low, largely as they leave out the ions beyond the cell.", "light": "Missed. All 16 energies were too low, by 0.45 eV on average (17%; DD-r²SCAN's missed by 12% and HISS's by 11%) and by up to 1.3 in ZnO, though changes over 0.2 eV within a host all had the right sign. Ten widths in GaN were within 11% on average, but their order was unreliable.", "cross_sections": "Missed badly. 30 of 44 got a value. The 16 that release under three times their relaxation energy were off by a median factor of 10, and by up to 10⁵. The other 14 were off by a median factor of about 6,000, and by up to 10¹⁰ or more, nearly all too low, as were all 7 at attractive centres.", "barriers": "Missed. The cross-sections' own had a value for only 11, which missed by 0.02 eV on average, or as much as their size. Of the 16 classical barriers on the curves, 8 were under 0.1 eV, and the rest were 0.12 to 2.3 eV. So a high barrier or a small cross-section here doesn't show that the real capture is slow."}, "known_error": "A random sample, of 69 levels of 25 defects, was repeated in HSE06 in a cell about twice as large, at one k-point. In gaps over 2 eV the levels moved by 0.3% of the gap on average, the relaxation energies by 1.5% of their mean and the barriers by 5% of theirs. In narrower gaps those were 1.3%, 7% and 27%, the last mostly in a few cases. Cross-sections typically moved under twofold, but at worst by over 10⁵ (in Ge). By the later, fuller set of those repeats, about one in nine distances between the minima, and one in seven Huang–Rhys factors, moved by 10% or more. Searching 26 crossings in all coordinates changed their barriers by about 20% of their mean, and lowered 5 by over 0.1 eV. In a small cell, VASP's HSE06 repeated 172 sums of the two relaxation energies to 0.3% of their mean in the wider gaps, and to 0.5% in the narrower. In one more it ended in another electronic state, and was 55% higher. A barrier that rests on an extended curve is rough. Searching 47 defects again, with three times the random moves, found a state that was over 0.1 eV lower at 5 of their 154 stable charges (3%), all in oxides.", "definitions": "Q is the mass-weighted distance along the straight line from the higher charge's minimum (x = 0) to the lower's (x = 1). A charge's relaxation energy is its energy at the other's structure above its own minimum. Its phonon energy is from the cell's curvature along Q about that minimum, and its Huang–Rhys factor counts the phonons in its relaxation. A barrier on the curves is the least classical energy at which the two states meet, with the carrier at its band's edge. Tunnelling or a crossing off the line can make a real activation energy far lower, and a repulsive centre's field adds to it. Marcus's is (released − λ)²/4λ, for the mean relaxation energy λ, where the two are within twofold. A capture is inverted if it releases more than the final charge's relaxation energy. Light's energies are vertical ones, between the level and that band's edge. They're given where they lie in the gap and both charges keep the carrier on the defect, and don't show that it glows. A width is at half height, for a Gaussian. It takes one vibration along the line for all those in the cell, and so is narrower than they would give wherever soft and stiff ones both take part. A cross-section is for direct capture by many phonons alone, into one final structure, and is the coefficient over √(3kT/m), with the density-of-states mass. It leaves out capture through excited or hydrogen-like states, other vibrations, Auger capture and light, so a real one can be far larger. The carrier is taken to be in its band, though many oxides trap holes by themselves. A host's atom between the sites, with an empty site beside it, has sometimes just swung aside by about 1 Å, with its bonds whole. A small v is a vacancy.", "band_gap_eV": {"HSE06": 8.11, "DD-r²SCAN": 10.15, "HISS": 9.45, "r²SCAN": 7.15}, "level_above_valence_band_eV": {"HSE06": 3.69, "DD-r²SCAN": 4.71, "HISS": 4.26, "r²SCAN": 3.0}, "distance_between_the_minima_u½Å": {"HSE06": 2.64, "DD-r²SCAN": 2.64, "HISS": 2.85, "r²SCAN": 2.56}, "longest_move_of_an_atom_Å": {"HSE06": 0.2, "DD-r²SCAN": 0.19, "HISS": 0.23, "r²SCAN": 0.2}, "part_of_each_relaxation_energy_from_ions_beyond_the_cell_eV": 0.39, "states": [{"charge": 1, "net_spin_μB": 1, "structure_in_HSE06": "One Al lies between the sites, with 4 O at 1.72 to 1.98 Å and 1 Te at 2.37 Å. One Te lies 0.52 Å from a 4-fold site of O, with 4 Al at 2.35 to 2.59 Å and 8 O at 2.40 to 2.93 Å. A 6-fold site of Al is empty, 1.13 Å from the Al and 1.41 Å from the Te. Those two atoms are 2.37 Å apart. Only an atom's twelve nearest neighbours are counted, and others may be as near as the last.", "relaxation_energy_eV": {"HSE06": 1.29, "DD-r²SCAN": 1.36, "HISS": 1.39, "r²SCAN": 1.24}, "phonon_energy_meV": {"HSE06": 35, "DD-r²SCAN": 36, "HISS": 35, "r²SCAN": 35}, "Huang_Rhys_factor": {"HSE06": 29.0, "DD-r²SCAN": 30.0, "HISS": 33.0, "r²SCAN": 28.0}}, {"charge": 0, "net_spin_μB": 0, "structure_in_HSE06": "Of the host's other atoms, these have drawn together: Al–Al from 3.22 to 2.63 Å, O–Al from 3.22 to 2.22 Å and Al–Al from 3.50 to 2.90 Å. Of the host's other atoms, these have drawn apart: O–Al from 1.97 to 2.70 Å and O–Al from 1.97 to 2.90 Å. Only an atom's twelve nearest neighbours are counted, and others may be as near as the last.", "relaxation_energy_eV": {"HSE06": 1.4, "DD-r²SCAN": 1.49, "HISS": 1.5, "r²SCAN": 1.34}, "phonon_energy_meV": {"HSE06": 34, "DD-r²SCAN": 35, "HISS": 33, "r²SCAN": 34}, "Huang_Rhys_factor": {"HSE06": 33.0, "DD-r²SCAN": 34.0, "HISS": 37.0, "r²SCAN": 31.0}}], "electron_capture": {"reaction": "Te_O(+1) + e⁻ → Te_O(0)", "centre": "attractive", "energy_released_eV": {"HSE06": 4.43, "DD-r²SCAN": 5.44, "HISS": 5.18, "r²SCAN": 4.15}, "barrier_on_the_curves_eV": {"DD-r²SCAN": "over 2.5"}, "Marcus's_barrier_eV": {"HSE06": 1.77, "DD-r²SCAN": "over 2.5", "HISS": 2.42, "r²SCAN": 1.59}, "emitted_light_eV": {"HSE06": 3.03, "DD-r²SCAN": 3.95, "HISS": 3.69, "r²SCAN": 2.81}, "its_width_at_0_K_eV": {"HSE06": 0.66, "DD-r²SCAN": 0.69, "HISS": 0.67, "r²SCAN": 0.66}, "absorbed_light_that_frees_the_carrier_eV": {"HSE06": 5.72, "DD-r²SCAN": 6.8, "HISS": 6.58, "r²SCAN": 5.39}, "doubts_on_the_cross_section": "In HSE06 the capture releases over three times its relaxation energy, where one vibration gives far too little, and other routes usually take over. An attractive centre often captures much faster through its hydrogen-like states.", "direct_multiphonon_cross_section_at_300_K_cm²": {"HSE06": "under 1e-24", "DD-r²SCAN": "under 1e-24", "HISS": "under 1e-24", "r²SCAN": "under 1e-24"}, "in_HSE06": {"coupling_eV_per_u½Å": 0.011, "coupling_taken_at": "Te_O(0)", "Sommerfeld_factor_at_300_K": 10.0}}, "hole_capture": {"reaction": "Te_O(0) + h⁺ → Te_O(+1)", "centre": "neutral", "energy_released_eV": {"HSE06": 3.69, "DD-r²SCAN": 4.71, "HISS": 4.26, "r²SCAN": 3.0}, "barrier_rests_on_an_extended_curve_in": "HSE06, DD-r²SCAN and HISS", "barrier_on_the_curves_eV": {"DD-r²SCAN": "over 2.5"}, "Marcus's_barrier_eV": {"HSE06": 1.02, "DD-r²SCAN": 1.9, "HISS": 1.38, "r²SCAN": 0.57}, "emitted_light_eV": {"HSE06": 2.4, "DD-r²SCAN": 3.35, "HISS": 2.87, "r²SCAN": 1.76}, "its_width_at_0_K_eV": {"HSE06": 0.62, "DD-r²SCAN": 0.63, "HISS": 0.63, "r²SCAN": 0.61}, "absorbed_light_that_frees_the_carrier_eV": {"HSE06": 5.08, "DD-r²SCAN": 6.2, "HISS": 5.76, "r²SCAN": 4.34}, "direct_multiphonon_cross_section_at_300_K_cm²": {"HSE06": "under 1e-24", "DD-r²SCAN": "under 1e-24", "HISS": "under 1e-24", "r²SCAN": 2.8e-22}, "in_HSE06": {"coupling_eV_per_u½Å": 0.0027, "coupling_taken_at": "Te_O(+1)", "Sommerfeld_factor_at_300_K": 1.0}}, "agreement_between_methods": {"the_level_lies": {"in the gap's lower half": "HSE06, DD-r²SCAN, HISS and r²SCAN"}, "the_lower_barrier_on_the_curves_is": {"the hole's": "HSE06, HISS and r²SCAN", "neither, within 0.05 eV or both too high": "DD-r²SCAN"}, "the_electron's_capture_is": {"inverted": "HSE06, DD-r²SCAN, HISS and r²SCAN"}, "the_hole's_capture_is": {"inverted": "HSE06, DD-r²SCAN, HISS and r²SCAN"}, "range_of_λ_among_the_hybrids_as_percent_of_its_mean": 7}, "atoms_in_HSE06": {"orbital_that_takes_the_carrier": "By Löwdin's projections at x = 0.5 and one k-point, which can make like atoms differ, it has 54% on Te1 (mostly p), 15% on O5 (mostly p) and 7% on Al4 (mostly p), and 1% on the half of the atoms that is furthest from the defect.", "bonds_and_near_distances_that_change_most_Å_from_+1_to_0": ["Te1–O5 2.40 → 2.70", "O4–Al1 1.983 → 2.218", "Al4–Te1 2.591 → 2.424", "Al6–Te1 3.173 → 3.298", "Al7–O7 2.023 → 1.905", "O8–Al2 2.037 → 2.122", "O5–Al5 1.988 → 1.914"], "columns": "atom | place at x = 0, in Å from the defect's middle | move to x = 1, in Å | moments at x = 0 and 1, in μB | Bader charges likewise", "nearest_atoms": ["Te1 | -1.22 0.05 0.26 | -0.10 -0.06 0.12 | 0.47 0.00 | -0.83 -1.44", "Al1 | 1.15 0.04 0.04 | -0.18 -0.02 -0.09 | 0.01 0.00 | 2.53 2.52", "O1 | 1.04 1.67 0.60 | -0.01 -0.03 -0.03 | 0.00 0.00 | -1.75 -1.75", "O2 | 1.16 -1.64 0.55 | 0.00 0.01 -0.01 | 0.00 0.00 | -1.73 -1.74", "O3 | 1.62 -0.15 -1.64 | 0.02 0.01 -0.01 | 0.00 0.00 | -1.73 -1.74", "O4 | 3.06 -0.12 0.52 | 0.04 -0.03 -0.01 | 0.00 0.00 | -1.74 -1.73", "O5 | -0.67 1.29 -1.72 | 0.08 0.05 -0.12 | 0.17 0.00 | -1.60 -1.71", "O6 | -0.74 -1.50 -1.88 | 0.03 0.02 0.00 | 0.02 0.00 | -1.70 -1.71", "Al3 | -2.33 -1.65 -1.01 | 0.02 0.03 -0.03 | 0.01 0.00 | 2.55 2.54", "Al5 | 0.04 -0.15 -2.90 | 0.01 0.03 -0.01 | 0.00 0.00 | 2.59 2.59", "Al6 | 0.08 2.74 -0.80 | -0.01 -0.03 -0.04 | 0.01 0.00 | 2.59 2.59", "O7 | -0.68 -1.56 2.67 | 0.03 -0.07 0.10 | 0.06 0.00 | -1.72 -1.74", "O8 | -3.04 0.06 2.74 | -0.03 0.01 0.06 | 0.02 0.00 | -1.72 -1.72", "Al7 | 0.08 -2.84 4.03 | 0.00 0.01 0.01 | 0.01 0.00 | 2.59 2.59"]}, "curves_in_HSE06": {"columns": "x | Q in u½Å | the cell's energy in eV above its own minimum, of Te_O(+1) | of Te_O(0). Brackets mark a point that the curve leaves out, as one charge's electrons are changing their state there or before it, and a dash one that wasn't obtained.", "points": ["-1.40 | -3.71 | 2.638 | 6.678", "-1.07 | -2.84 | 1.431 | 4.770", "-0.74 | -1.94 | 0.626 | 3.216", "-0.38 | -1.01 | 0.157 | 1.968", "0.00 | 0.00 | 0.000 | 1.001", "0.25 | 0.66 | 0.061 | 0.554", "0.50 | 1.32 | 0.237 | 0.243", "0.75 | 1.98 | 0.518 | 0.060", "1.00 | 2.64 | 0.898 | 0.000", "1.38 | 3.64 | 1.653 | 0.139", "1.79 | 4.73 | 2.694 | 0.604", "2.20 | 5.81 | (3.901) | 1.410", "2.62 | 6.92 | – | 2.616"]}, "host_crystal": {"primitive_cell_Å": ["-4.7596 0.0000 0.0000", "2.3798 -4.1219 0.0000", "-2.3798 1.3740 4.3321"], "supercell_matrix": [[-2, -3, -1], [0, 2, -1], [3, 0, -1]], "nearest_image_Å": 12.7, "means_over_directions_in_r²SCAN": {"optical_permittivity": 3.1, "static_permittivity": 10.1, "mean_longitudinal_optical_phonon_meV": 108}, "masses_of_one_band_and_valley_in_HSE06": {"electron": {"density_of_states": 0.38, "harmonic_mean": 0.38}, "hole": {"density_of_states": 2.1, "harmonic_mean": 0.9}}}, "run_times": ["HSE06 relaxation and search for lower electronic states in our DFT code, 3 runs (190 atoms): 18 to 19 s each on one H100.", "HSE06 in our DFT code: both charges' relaxations, the points of both curves, and the searches for lower electronic states (190 atoms): 139 s on one H100.", "HSE06 relaxation of the perfect supercell, and band edges in the primitive cell, in our DFT code (190 atoms): 22 s on one H200.", "HSE06 electron–phonon couplings with the band edges in our DFT code (190 atoms): 100 s on one H100.", "DD-r²SCAN in our DFT code: both charges' relaxations, the points of both curves, and the searches for lower electronic states (190 atoms): 190 s on one H100.", "DD-r²SCAN relaxation of the perfect supercell, and band edges in the primitive cell, in our DFT code (190 atoms): 14 s on one H200.", "HISS in our DFT code: both charges' relaxations, the points of both curves, and the searches for lower electronic states (190 atoms): 197 s on one H100.", "HISS relaxation of the perfect supercell, and band edges in the primitive cell, in our DFT code (190 atoms): 28 s on one H200.", "r²SCAN in our DFT code: both charges' relaxations, the points of both curves, and the searches for lower electronic states (190 atoms): 573 s on 32 vCPUs (AMD EPYC 9755).", "r²SCAN relaxation of the perfect supercell, and band edges in the primitive cell, in our DFT code (190 atoms): 12 s on 32 vCPUs (AMD EPYC)."]}